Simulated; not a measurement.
{"formula": "Mg2RuSi", "space_group": "P6_3/mmc", "property": "optical response and colour of a metal", "method": {"name": "r²SCAN", "program": "dft", "known_error": "In our tests on 21 metals, its reflectance near 633 nm missed the measured one by 4 percentage points in the median, but by 19 to 28 in copper, TiN and AuAl₂, and in an earlier test by 38 in VN."}, "notes": ["The spectrum is that of independent particles, without local fields or spin–orbit coupling. The free electrons' damping isn't calculated, but taken as 0.1 eV. The transitions between bands are smeared by 0.1 eV, and their lifetimes, which would smooth peaks and dips, are left out.", "The lowest plasmon is taken as the first energy at which ε₁ rises through zero with an ε₂ under 2, or under 5 if that zero is sharp. The strongest peak of energy loss can lie far higher."], "structure": {"cell": {"a": 4.138, "c": 9.085}, "sites": [["Mg", "4f", "1/3", "2/3", 0.584], ["Ru", "2c", "1/3", "2/3", 0.25], ["Si", "2b", 0, 0, 0.25]], "relaxed_in": "r²SCAN", "starting_structure": "a calculated one from the Alexandria database"}, "values": {"unscreened_plasma_energy_of_free_electrons_eV": 5.32, "least_unscreened_plasma_energy_over_polarisations_eV": 3.07, "polarisation_of_plasmon_and_onset": "across c", "lowest_plasmon_eV": 3.64, "interband_onset_eV": null, "width_of_clear_window_above_plasmon_eV": 0.0, "reflectance_percent": {"450 nm": 46, "550 nm": 48, "633 nm": 54, "650 nm": 54}, "permittivity_at_633_nm": {"ε1": -4.6, "ε2": 12}, "interband_ε2": {"0.5 eV": 15, "0.75 eV": 8.2, "1 eV": 10, "1.25 eV": 16, "1.5 eV": 14, "2 eV": 11, "3 eV": 8.9, "5 eV": 8.3}, "plasmonic_quality_−ε1/ε2_at_633_nm": 0.39, "colour_CIELAB": {"L*": 75, "a*": 3, "b*": 3, "C*": 4}, "sunlight_absorbed_by_an_opaque_piece_percent": 46, "daylight_through_a_10_nm_film_percent": 36, "width_of_hyperbolic_range_eV": 0.0, "absorption_of_a_small_sphere_in_water_um2_per_um3": {"400 to 700 nm": 18, "700 to 1350 nm": 6.6}, "mean_interband_ε2_from_800_to_2500_nm": 12}, "ground_state": {"method": "r²SCAN", "program": "dft", "energy_above_hull_meV_per_atom": 45, "magnetic_order": "none"}, "notes_on_the_results": {"notes": ["A reflectance is a flat surface's at normal incidence, and the colour is that of its mirror reflection in daylight. They and ε are means over polarisations. The film is free-standing, and the sunlight is AM1.5G. The sphere is far smaller than the wavelength, and a value for a range is a mean over photon energy.", "The crystal is so anisotropic that the film is calculated from the whole tensor of ε, and not from its mean. The film's value is the daylight that passes through flat grains which are much wider than the wavelength, averaged over all their orientations, for unpolarised light that falls face on. A single crystal 10 nm thick would pass 29 to 43%, depending on its orientation. A film whose grains are far smaller than its thickness would pass 36%, by Bruggeman's effective medium. We haven't tested either model of the grains against a measured film, and grains of a size between them can give a value outside both.", "The free electrons' plasma energy is 5.32 eV (6.1 across c and 3.1 along c). The plasmon is given for light polarised across c, where the crystal conducts best. With the transitions between bands, the lowest plasmon lies at 3.64 eV, where that polarisation's ε₁ rises through zero and ε₂, with the free electrons' part, is 4.2. With such a loss a zero counts only if its width is under a fifth of its energy, and this one's width is 0.48 eV. By axis, the lowest plasmons are: 3.64 eV across c and none under 8 eV (a zero at 1.03 eV is too damped) along c.", "Up to 8 eV, the mean ε₂ of the transitions between bands has local peaks of 18 at 1.7 eV and 11 at 4.1 eV. For light polarised across c, the ε₂ of the transitions between bands is already over 1 at 0.3 eV, the lowest energy that is looked at, so no onset is given. It is over 1 at the plasmon, so no clear window, in which it would stay under 1, opens there.", "At 633 nm, by axis, ε is −11 + 15i across c and 8.5 + 4.8i along c. Depending on the polarisation, it reflects 67% across c and 28% along c, a contrast of 39 points.", "Between 0.5 and 5 eV, a small sphere of it in water absorbs with its most prominent peak at 3.54 eV, where its cross-section for each volume is 52 μm² per μm³ and ε is −1.7 + 4.9i for the polarisation that absorbs most. The sphere's plasmon needs ε₁ near −3.5 and a small ε₂.", "From 1.03 eV to 3.63 eV, ε₁ is negative for one polarisation and positive for another, and that is the widest of several such stretches. But to count as hyperbolic it has to be larger in size than ε₂ in both, and no such range is 0.05 eV wide. Within that stretch it comes nearest at 2.00 eV, where ε is −10 + 14i across c and 8.7 + 4.7i along c."]}, "run_times": {"this_property": ["r²SCAN single point with independent-particle optics (8 atoms, 605 k-points, 93 bands, k·p interpolation between the k-points): 55 s on 4 vCPUs (AMD EPYC)."]}}